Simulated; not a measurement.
{"film": "amorphous AlN", "guest": "Ta", "charge": "+3", "method": "Plane-wave PAW DFT in our DFT code, at Γ, in fixed periodic cells with one added atom of the guest. Many starts were proposed by a learned potential, and r²SCAN found every structure here, with a cutoff of 330 eV, coarse grids and a held total spin. Energies are single points at those structures, with a free spin and the program's search for lower electronic states, in r²SCAN, r²SCAN+rVV10 and PBEsol at 570 eV, and in HSE06 and DD-PBE0 at 510 eV. (The cutoffs are smooth, and the program's warnings quote their upper ends, 10% higher.) Another method may prefer another site, spin or path than r²SCAN's. DD-PBE0 is PBE0 with 1/ε∞ of exact exchange, here 0.23. A full shell with a wide gap was tested for a magnetic state only in r²SCAN. There is no spin–orbit coupling, and no thermal or zero-point term. A cell's highest filled and lowest empty Kohn–Sham levels are given where they lie at the guest, shifted for its images, which can put them outside the gap.", "cells": "The film is modelled by 6 periodic cells, with no surface, which were chosen from 12 for a low energy and a wide gap. First the learned potential PET-MAD-S 1.6 quenched them from the melt at a median rate of about 100 K/ps, with springs to keep hot anions from pairing. r²SCAN, in an earlier build of our DFT code, then aged each by keeping whichever of over 100 local disturbances lowered it, and r²SCAN+rVV10 relaxed it to zero stress. This record uses 3 of them.", "check_against_measurements": "This film and charge haven't been checked. In the method's main check, which it missed, singly charged ions' barriers in SiO₂ and As₂Se₃ were about a quarter too low. Six looser comparisons were from 56% too low to 31% too high, and four disputed or doubtful measurements were missed by factors of 2 to 9.", "known_errors": "Cells' barriers scatter by a median 21% of their mean. A missed chain leaves a barrier too high, and a missed site too low. Searched twice as hard from another seed, 11 barriers under 2.8 eV moved by a mean of 7% (37% at worst). Higher ones are usually too high: 11 moved by a mean of 12% (39% at worst), mostly downwards. The RPA, at r²SCAN's structures, differed from 113 full shells' barriers by a mean of 4%, and VASP's r²SCAN from 14 barriers by 1%. In cells four times as large, 9 barriers at charge +1 moved by a mean of 1.4%, and 3 other saddles weren't found again. Real films have rarer and deeper traps, and other defects, than a few small cells do.", "film_alone": {"atoms_in_a_cell": {"Al": 54, "N": 54}, "density_g_per_cm3": 3.11, "r²SCAN_permittivity_at_Γ_as_a_median_of_three_cells": {"static": 9.71, "optical": 4.26}, "gap_at_Γ_eV": {"r²SCAN": 2.81, "r²SCAN+rVV10": 2.77, "PBEsol": 2.27, "HSE06": 3.54, "DD-PBE0": 4.12}}, "definitions": "A cell's barrier is the highest top on the lowest chain of hops found that takes the guest from its lowest site to a site at least 10 Å away, and counts from the lowest site. The search, in r²SCAN, pulled the guest from the low sites in many directions, ran elastic bands between some of them, converged the saddles that mattered, and relaxed to both sides of each. The other methods were run only at the first site and r²SCAN's one or two highest tops, so they can miss their own highest. It's that atom's own barrier, with no field and no other defect. The charge is the whole cell's, and the barrier has no correction for its images. The film's strain energy is that of its atoms as they stand, with the guest taken away, over the untouched film. Its lasting change compares the last site with the first, each emptied and relaxed. Two of the film's atoms count as bonded up to 0.33 Å over their covalent radii's sum, unless both are Si, Ge, B or P and they share two or more N, O or C neighbours. A bond is listed as broken or made only if their distance also changes by over 0.5 Å, and a metal's contacts with metals, Si or Ge aren't listed.", "this_charge's_mean_energy_over_the_stablest_at_mid-gap_eV": {"r²SCAN": 0.0, "HSE06": 0.0}, "mean_barrier_eV": {"r²SCAN": 4.75, "r²SCAN+rVV10": 4.73, "PBEsol": 4.43, "HSE06": 4.7, "DD-PBE0": 4.7}, "methods_spread_percent_of_r²SCAN's": 7, "methods_agree_on_the_cells'_order": true, "rates": {"about": "log₁₀ of the rate a second of such a move, from each method's mean barrier, with an assumed prefactor of 10¹³ a second, no field, and the film and the charge unchanged. An error of 0.2 eV is 1.5 powers of ten at 400 °C.", "100 °C": {"r²SCAN": -51.2, "r²SCAN+rVV10": -50.9, "PBEsol": -46.8, "HSE06": -50.5, "DD-PBE0": -50.5, "r²SCAN's_slowest_and_fastest_cells": [-58.5, -45.2]}, "400 °C": {"r²SCAN": -22.6, "r²SCAN+rVV10": -22.4, "PBEsol": -20.2, "HSE06": -22.2, "DD-PBE0": -22.2, "r²SCAN's_slowest_and_fastest_cells": [-26.6, -19.3]}}, "by_cell": {"cell 1": {"search": "9 paths that a learned potential proposed, 299 pulls and 24 bands met 165 sites and 56 converged saddles, in 15,580 force calls, of which the last 5,103 gained little or nothing.", "barrier_eV": {"r²SCAN": 4.31, "r²SCAN+rVV10": 4.25, "PBEsol": 3.9, "HSE06": 4.27, "DD-PBE0": 4.26}, "r²SCAN": {"lowest_site": {"film's_bonds_changed": {"broken": {"Al–N": 7}, "made": {"Al–N": 6}}, "neighbours_Å": "N 2.04, N 2.04, N 2.05, N 2.23", "guest's_Bader_charge_e": 1.63, "cell's_moment_μB": 0, "highest_filled_level": {"over_the_film's_valence_edge_eV": 0.33, "share_on_the_guest": 0.36}, "film's_strain_energy_eV": 7.35, "atoms_within_3.6_Å_of_the_guest_xyz": "N 0.30 1.98 -0.42; N 1.33 0.17 1.54; N 0.70 -1.69 -0.94; N -2.14 0.44 -0.42; Al -0.23 0.05 2.56; Al -2.58 0.09 1.38; Al 0.93 -0.82 -2.65; Al -0.42 1.89 -2.20; N -1.30 1.50 2.25; N -0.66 0.15 -2.96; Al -0.77 2.82 0.99; N 2.28 0.39 -2.16; Al -2.32 -0.43 -2.13; Al -0.64 -3.01 -0.84; Al 2.60 1.62 1.45; Al 2.02 2.37 -1.38; Al 2.37 -2.50 -0.29; Al 3.50 0.10 -0.76"}, "highest_top": {"distance_from_the_lowest_site_Å": 6.4, "film's_bonds_changed_since_then": {"broken": {"Al–N": 8}, "made": {"Al–N": 9}}, "neighbours_Å": "N 1.92, N 2.22, N 2.25, N 2.38, N 2.39, Al 2.59, N 2.66, Al 2.69", "guest's_Bader_charge_e": 1.79, "cell's_moment_μB": 2.0, "guest's_Hirshfeld_moment_μB": 1.15, "highest_filled_level": {"over_the_film's_valence_edge_eV": 0.85, "share_on_the_guest": 0.45}, "film's_strain_energy_eV": 6.93, "atoms_within_3.6_Å_of_the_guest_xyz": "N 0.67 1.54 0.93; N 2.08 -0.78 -0.14; N -0.08 -2.01 0.99; N -0.33 -1.48 -1.84; N -2.28 0.68 -0.18; Al 0.72 -2.41 -0.60; N 1.09 1.38 -1.99; Al -2.14 -0.95 -1.31; Al 2.28 0.42 1.38; Al 0.94 2.66 -0.55; Al 2.49 0.29 -1.54; Al -0.41 0.15 -3.00; Al -0.61 1.94 2.31; Al -1.85 2.53 -0.21; N -1.44 0.32 2.81; Al -3.01 0.26 1.53; Al -1.77 -2.66 1.26; N 1.70 0.02 3.12"}, "hops": [{"top_eV": 4.31, "neighbours_at_the_top_Å": "N 1.92, N 2.22, N 2.25, N 2.38, N 2.39, Al 2.59, N 2.66, Al 2.69", "next_site_eV": 1.37, "neighbours_there_Å": "N 1.83, N 1.90, N 2.08, N 2.47, Al 2.66, Al 2.81", "guest_moves_Å": 8.0, "film's_largest_move_Å": 2.7, "lesser_sites_passed": 13}, {"top_eV": 3.9, "neighbours_at_the_top_Å": "N 1.91, N 2.20, N 2.35, Al 2.54, N 2.62, Al 2.79, N 2.94, N 3.00, Al 3.07", "next_site_eV": 2.5, "neighbours_there_Å": "N 1.92, N 1.95, N 2.02, N 2.90, Al 2.93", "guest_moves_Å": 3.0, "film's_largest_move_Å": 2.3, "lesser_sites_passed": 4}, {"top_eV": 3.66, "neighbours_at_the_top_Å": "N 2.00, N 2.07, N 2.13, N 2.17, N 2.83, Al 3.17", "next_site_eV": 2.44, "neighbours_there_Å": "N 1.86, N 2.00, N 2.06, N 2.07", "guest_moves_Å": 1.8, "film's_largest_move_Å": 1.7}, {"top_eV": 3.7, "neighbours_at_the_top_Å": "N 1.97, N 1.99, N 2.01, N 2.60, N 2.75", "next_site_eV": 1.11, "neighbours_there_Å": "N 1.89, N 2.02, N 2.23, N 2.40, N 2.50, Al 2.80, N 2.88", "guest_moves_Å": 2.0, "film's_largest_move_Å": 1.6, "lesser_sites_passed": 2}, {"top_eV": 3.7, "neighbours_at_the_top_Å": "N 1.81, N 2.17, N 2.24, Al 2.58, N 2.68, N 2.70, N 2.70", "next_site_eV": 1.26, "neighbours_there_Å": "N 1.95, N 2.04, N 2.07, N 2.40, N 2.46, N 2.66", "guest_moves_Å": 3.7, "film's_largest_move_Å": 1.5, "lesser_sites_passed": 3}, {"top_eV": 3.34, "neighbours_at_the_top_Å": "N 1.88, N 2.05, N 2.37, N 2.55, N 2.58, Al 2.67, Al 2.71, N 2.94", "next_site_eV": 2.54, "neighbours_there_Å": "N 1.90, N 2.02, N 2.04, N 2.39, Al 2.54, Al 2.60, N 2.73, N 2.79, Al 3.16", "guest_moves_Å": 1.9, "film's_largest_move_Å": 1.9, "lesser_sites_passed": 1}], "film's_bonds_changed_at_the_end": {"broken": {"Al–N": 13}, "made": {"Al–N": 14}}, "lasting_change_in_the_film_eV": -0.63}}, "cell 2": {"search": "11 paths that a learned potential proposed, 189 pulls and 16 bands met 166 sites and 51 converged saddles, in 11,082 force calls, of which the last 4,803 gained little or nothing.", "barrier_eV": {"r²SCAN": 5.29, "r²SCAN+rVV10": 5.33, "PBEsol": 5.07, "HSE06": 5.19, "DD-PBE0": 5.22}, "r²SCAN": {"lowest_site": {"film's_bonds_changed": {"broken": {"Al–N": 7}, "made": {"Al–N": 6}}, "neighbours_Å": "N 1.85, N 1.98, N 2.06, N 2.45, Al 3.00", "guest's_Bader_charge_e": 1.71, "cell's_moment_μB": 0, "highest_filled_level": {"over_the_film's_valence_edge_eV": -0.36, "share_on_the_guest": 0.3}, "lowest_empty_level": {"over_the_film's_valence_edge_eV": 1.64, "share_on_the_guest": 0.45}, "film's_strain_energy_eV": 8.59, "atoms_within_3.6_Å_of_the_guest_xyz": "N 0.98 -1.49 0.51; N 0.20 0.23 -1.95; N 1.26 1.42 0.81; N -1.68 1.76 -0.26; Al -0.45 2.12 -1.61; Al -2.54 -1.37 0.81; Al 1.27 0.66 2.65; Al 0.36 -2.25 2.10; Al 1.49 -2.68 -0.75; Al 1.97 -0.30 -2.64; Al 0.63 3.22 0.68; Al 2.92 1.67 -0.32; Al -2.87 1.31 1.28; N 0.18 -0.83 3.38; Al -3.12 0.91 -1.33; Al -1.02 -0.49 -3.36"}, "highest_top": {"distance_from_the_lowest_site_Å": 5.3, "film's_bonds_changed_since_then": {"broken": {"Al–N": 8}, "made": {"Al–N": 8}}, "neighbours_Å": "N 1.95, N 2.10, N 2.12, N 2.35, Al 2.52, N 2.87", "guest's_Bader_charge_e": 1.63, "cell's_moment_μB": 0.0, "guest's_Hirshfeld_moment_μB": 0.21, "highest_filled_level": {"over_the_film's_valence_edge_eV": 0.5, "share_on_the_guest": 0.56}, "lowest_empty_level": {"over_the_film's_valence_edge_eV": 1.3, "share_on_the_guest": 0.26}, "film's_strain_energy_eV": 7.61, "atoms_within_3.6_Å_of_the_guest_xyz": "N 1.11 -1.17 1.09; N -1.75 0.91 0.74; N -0.68 0.18 -2.00; N 1.13 1.73 1.12; Al 0.40 -1.76 -1.76; Al -2.00 1.31 -1.21; Al 2.13 0.34 1.67; Al -0.50 1.95 1.98; N -2.06 -2.00 0.08; Al 0.20 1.76 -2.46; N 2.24 -0.91 -1.83; Al -2.73 -0.65 1.14; Al 2.56 -1.67 -0.15; N -0.85 2.77 -1.36; Al 0.79 -2.31 2.52; N 0.27 -3.42 -1.07"}, "hops": [{"top_eV": 3.18, "neighbours_at_the_top_Å": "N 1.91, N 1.97, N 2.28, N 2.52, Al 2.69, Al 2.72, N 2.74, Al 2.84", "next_site_eV": 2.37, "neighbours_there_Å": "N 1.93, N 1.99, N 2.04, Al 2.66, Al 2.73, N 2.86", "guest_moves_Å": 2.3, "film's_largest_move_Å": 1.9, "lesser_sites_passed": 3}, {"top_eV": 5.25, "neighbours_at_the_top_Å": "N 1.91, N 1.99, N 2.09, N 2.20", "next_site_eV": 2.56, "neighbours_there_Å": "N 1.93, N 2.02, N 2.16, N 2.25, Al 2.45, N 2.58", "guest_moves_Å": 4.4, "film's_largest_move_Å": 1.7, "lesser_sites_passed": 4}, {"top_eV": 5.29, "neighbours_at_the_top_Å": "N 1.95, N 2.10, N 2.12, N 2.35, Al 2.52, N 2.87", "next_site_eV": 1.64, "neighbours_there_Å": "N 1.90, N 2.06, N 2.29, N 2.36, N 2.41, Al 2.66", "guest_moves_Å": 2.9, "film's_largest_move_Å": 2.4}, {"top_eV": 4.21, "neighbours_at_the_top_Å": "N 1.94, N 2.02, N 2.11, N 2.17, Al 2.41, N 2.54", "next_site_eV": 1.72, "neighbours_there_Å": "N 1.93, N 2.08, N 2.23, N 2.30, N 2.37, N 2.42, Al 2.53, Al 2.54, Al 2.63", "guest_moves_Å": 2.5, "film's_largest_move_Å": 2.7, "lesser_sites_passed": 6}, {"top_eV": 3.94, "neighbours_at_the_top_Å": "N 1.96, N 2.11, N 2.17, N 2.30, Al 2.48, N 2.55, Al 2.57, N 2.58, N 2.64", "next_site_eV": 1.72, "neighbours_there_Å": "N 1.96, N 2.01, N 2.07, N 2.34, Al 2.49, N 2.50, N 3.00", "guest_moves_Å": 2.8, "film's_largest_move_Å": 1.4, "lesser_sites_passed": 1}, {"top_eV": 3.38, "neighbours_at_the_top_Å": "N 1.81, N 2.04, N 2.69, Al 2.70, N 2.85, N 2.97", "next_site_eV": 0.0, "neighbours_there_Å": "N 1.85, N 1.98, N 2.06, N 2.45, Al 3.00", "guest_moves_Å": 2.2, "film's_largest_move_Å": 2.0, "lesser_sites_passed": 2}], "film's_bonds_changed_at_the_end": "none", "lasting_change_in_the_film_eV": 0.0}}, "cell 3": {"search": "5 paths that a learned potential proposed, 201 pulls and 12 bands met 132 sites and 26 converged saddles, in 9,023 force calls, of which the last 4,924 gained little or nothing.", "barrier_eV": {"r²SCAN": 4.66, "r²SCAN+rVV10": 4.62, "PBEsol": 4.3, "HSE06": 4.65, "DD-PBE0": 4.63}, "r²SCAN": {"lowest_site": {"film's_bonds_changed": {"broken": {"Al–N": 10}, "made": {"Al–N": 8}}, "neighbours_Å": "N 1.88, N 1.96, N 1.99, N 2.08", "guest's_Bader_charge_e": 1.54, "cell's_moment_μB": 0, "film's_strain_energy_eV": 10.75, "atoms_within_3.6_Å_of_the_guest_xyz": "N 0.05 -1.25 1.41; N -0.79 1.68 0.63; N -1.54 -0.54 -1.12; N 1.72 1.17 -0.16; Al -0.28 -0.53 -2.58; Al 0.79 2.61 0.32; Al 2.05 0.80 -1.98; Al -0.44 1.84 2.42; Al 1.30 -2.62 1.03; Al -2.67 -1.87 -0.38; Al -3.08 0.60 -1.15; Al -0.73 -0.90 3.15; Al 3.23 1.01 0.83"}, "highest_top": {"distance_from_the_lowest_site_Å": 4.4, "film's_bonds_changed_since_then": {"broken": {"Al–N": 7}, "made": {"Al–N": 8}}, "neighbours_Å": "N 2.16, N 2.25, N 2.26, N 2.30, N 2.41, N 2.44, Al 2.46, Al 2.56, Al 2.60", "guest's_Bader_charge_e": 1.6, "cell's_moment_μB": 0.0, "guest's_Hirshfeld_moment_μB": 0.04, "highest_filled_level": {"over_the_film's_valence_edge_eV": -0.2, "share_on_the_guest": 0.42}, "lowest_empty_level": {"over_the_film's_valence_edge_eV": 0.89, "share_on_the_guest": 0.48}, "film's_strain_energy_eV": 6.2, "atoms_within_3.6_Å_of_the_guest_xyz": "N -1.09 -1.85 -0.28; N 1.09 -0.41 -1.92; N -1.38 0.56 -1.70; N 2.14 -0.17 0.82; N 0.39 2.38 0.04; N -2.18 0.69 0.85; Al -0.83 -1.20 -1.98; Al -1.42 2.05 -0.59; Al 1.52 1.63 1.35; Al 1.49 -1.86 1.31; Al 2.72 -0.10 -1.00; Al -2.76 -1.06 -0.17; N 0.31 1.24 2.71; Al -1.46 1.70 2.28; Al 1.66 2.89 -1.36"}, "hops": [{"top_eV": 3.91, "neighbours_at_the_top_Å": "N 1.91, N 1.94, N 2.21, N 2.56, N 2.60, Al 2.65", "next_site_eV": 0.98, "neighbours_there_Å": "N 1.95, N 1.97, N 2.11, N 2.37, Al 2.76, Al 2.80, N 2.94", "guest_moves_Å": 2.8, "film's_largest_move_Å": 2.8, "lesser_sites_passed": 3}, {"top_eV": 4.66, "neighbours_at_the_top_Å": "N 2.16, N 2.25, N 2.26, N 2.30, N 2.41, N 2.44, Al 2.46, Al 2.56, Al 2.60", "next_site_eV": 2.51, "neighbours_there_Å": "N 1.92, N 2.04, N 2.13, N 2.26, N 2.41, Al 2.75", "guest_moves_Å": 2.8, "film's_largest_move_Å": 2.3, "lesser_sites_passed": 3}, {"top_eV": 4.05, "neighbours_at_the_top_Å": "N 1.92, N 1.92, N 2.10, N 2.72, Al 2.91, N 2.95", "next_site_eV": 2.81, "neighbours_there_Å": "N 1.93, N 2.13, N 2.17, N 2.25, N 2.47, Al 2.51, Al 2.59", "guest_moves_Å": 2.8, "film's_largest_move_Å": 1.0, "lesser_sites_passed": 2}, {"top_eV": 3.84, "neighbours_at_the_top_Å": "N 1.91, N 2.15, N 2.19, N 2.28, Al 2.51, N 2.58", "next_site_eV": 1.58, "neighbours_there_Å": "N 1.94, N 2.06, N 2.24, N 2.26, N 2.45, Al 2.47, Al 2.47, Al 2.67, N 2.91", "guest_moves_Å": 0.6, "film's_largest_move_Å": 2.0}, {"top_eV": 4.64, "neighbours_at_the_top_Å": "N 1.86, N 2.03, N 2.23, Al 2.45, N 2.45, Al 2.53, N 2.75, Al 2.95", "next_site_eV": 2.04, "neighbours_there_Å": "N 1.94, N 2.02, N 2.08, N 2.46, Al 2.48, N 2.93", "guest_moves_Å": 1.5, "film's_largest_move_Å": 2.3}, {"top_eV": 3.04, "neighbours_at_the_top_Å": "N 1.89, N 2.06, N 2.13, N 2.33, N 2.37, Al 2.58, Al 2.59, N 2.95", "next_site_eV": 2.47, "neighbours_there_Å": "N 1.97, N 2.00, N 2.23, N 2.26, N 2.40, Al 2.50, N 2.85", "guest_moves_Å": 2.0, "film's_largest_move_Å": 1.3, "lesser_sites_passed": 4}], "film's_bonds_changed_at_the_end": {"broken": {"Al–N": 13}, "made": {"Al–N": 15}}, "lasting_change_in_the_film_eV": -4.44}}}, "doubts": ["Some of these results are doubtful; see the notes after them."], "notes_on_the_results": {"doubts": ["At the highest top in cell 1, the state in r²SCAN, r²SCAN+rVV10, PBEsol, HSE06 and DD-PBE0 has a moment of about 2 μB, but the structure was found with 0.", "In cell 1 the single points put the barrier far from the search's own, so an electronic state probably differs."]}, "run_times": ["further relaxations at one charge, in r²SCAN at the searches' cutoff, in our DFT code, 3 runs (109 atoms): 63 to 82 s each on one H100.", "a stretch of the search for hops, in r²SCAN at the searches' cutoff, in our DFT code, 6 runs (109 atoms): 373 to 1,013 s each on one H100.", "searches for saddles and their ends with a learned potential, and not DFT, 6 runs (109 atoms): 466 to 665 s each on one shared H100.", "saddles from proposed paths, in r²SCAN at the searches' cutoff, in our DFT code, 3 runs (109 atoms): 108 to 237 s each on one H100.", "bands that could complete a lower chain, in r²SCAN at the searches' cutoff, in our DFT code, 3 runs (109 atoms): 18 to 47 s each on one H100.", "single points in r²SCAN, with the search for lower states, in our DFT code, 12 runs (108 to 109 atoms): 76 to 1,062 s each on 8 vCPUs (AMD EPYC 9755).", "single points in r²SCAN, then r²SCAN+rVV10, then PBEsol, with the search for lower states, in our DFT code, 8 runs (109 atoms): 225 to 525 s each on 8 vCPUs (AMD EPYC 9755).", "single points in HSE06, then DD-PBE0, with the search for lower states, in our DFT code, 7 runs (109 atoms): 31 to 68 s each on one H100.", "relaxations of the film with the guest taken out, in r²SCAN at the searches' cutoff, in our DFT code, 3 runs (108 atoms): 165 to 563 s each on 4 vCPUs (AMD EPYC 9755).", "single points in HSE06, then DD-PBE0, with the search for lower states, in our DFT code (109 atoms): 541 s on 16 vCPUs (Intel Xeon 6975P-C)."]}